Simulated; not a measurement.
{"series": "Ions by the loss of X from Ga(SMe)X2, in the gas", "what_changes": "the ligand X", "about": "These values are gathered from the members' own records, and the series may have further members that aren't given here. A pair of members is compared in the methods that have both. The methods disagree on it if two put it in opposite orders, each by more than any stated margin, and it's otherwise too close to tell if one is within that margin. Signs are counted likewise. A percentage is null where the mean size is within the margin. Agreement between methods doesn't show that they're right.", "quantities": [{"quantity": "the threshold at 0 K of dissociative attachment, with the electron on what is lost, in eV", "methods_and_checks": ["A threshold is the least energy that an electron has to bring for the parts at rest, with no barrier or resonance calculated, and a negative one means that the step gives out energy. Single points in PySCF, in a triple-zeta basis with diffuse functions (quadruple zeta for CCSD(T)), on ωB97X-D3(BJ) structures, with a shared spin–orbit shift and, unless the value is vertical, zero-point energy. A member may never have been made. Each ion has the lowest form that any start reached. Other isomers weren't searched for, and may lie lower. Thresholds of attachment aren't checked against measurements."], "members": [{"member": "e⁻ + GaH2(SMe) → GaH(SMe) + H⁻ (X = H)", "ωB97M-V": 2.61, "PBE0-D3(BJ)": 2.64, "r²SCAN-D4": 2.58, "B2GP-PLYP-D3(BJ)": 2.78, "CCSD(T)": 2.68}, {"member": "e⁻ + GaMe2(SMe) → GaMe(SMe) + CH3⁻ (X = Me)", "ωB97M-V": 3.14, "PBE0-D3(BJ)": 3.15, "r²SCAN-D4": 3.05, "B2GP-PLYP-D3(BJ)": 3.17, "CCSD(T)": 3.17}, {"member": "e⁻ + GaCl2(SMe) → GaCl(SMe) + Cl⁻ (X = Cl)", "ωB97M-V": 0.64, "PBE0-D3(BJ)": 0.64, "r²SCAN-D4": 0.61, "B2GP-PLYP-D3(BJ)": 0.69, "CCSD(T)": 0.73}], "agreement": {"margin": 0.05, "all methods": {"on_each_member's_sign": {"agree": 3, "disagree": 0}, "on_each_pair's_order": {"agree": 3, "disagree": 0}}, "PBE0-D3(BJ) against ωB97M-V": {"on_each_member's_sign": {"agree": 3, "disagree": 0}, "on_each_pair's_order": {"agree": 3, "disagree": 0}, "mean_difference": 0.0133, "mean_absolute_difference_as_percent_of_the_mean_size": 0.6, "mean_absolute_difference_in_changes_between_members_as_percent_of_their_mean_size": 1.2}, "r²SCAN-D4 against ωB97M-V": {"on_each_member's_sign": {"agree": 3, "disagree": 0}, "on_each_pair's_order": {"agree": 3, "disagree": 0}, "mean_difference": -0.05, "mean_absolute_difference_as_percent_of_the_mean_size": 2.3, "mean_absolute_difference_in_changes_between_members_as_percent_of_their_mean_size": 2.4}, "B2GP-PLYP-D3(BJ) against ωB97M-V": {"on_each_member's_sign": {"agree": 3, "disagree": 0}, "on_each_pair's_order": {"agree": 3, "disagree": 0}, "mean_difference": 0.0833, "mean_absolute_difference_as_percent_of_the_mean_size": 3.9, "mean_absolute_difference_in_changes_between_members_as_percent_of_their_mean_size": 5.6}, "CCSD(T) against ωB97M-V": {"on_each_member's_sign": {"agree": 3, "disagree": 0}, "on_each_pair's_order": {"agree": 3, "disagree": 0}, "mean_difference": 0.0633, "mean_absolute_difference_as_percent_of_the_mean_size": 3.0, "mean_absolute_difference_in_changes_between_members_as_percent_of_their_mean_size": 2.4}}}, {"quantity": "the threshold at 0 K of dissociative ionisation, in eV", "methods_and_checks": ["A threshold is the least energy that an electron has to bring for the parts at rest, with no barrier or resonance calculated, and a negative one means that the step gives out energy. Single points in PySCF, in a triple-zeta basis with diffuse functions (quadruple zeta for CCSD(T)), on ωB97X-D3(BJ) structures, with a shared spin–orbit shift and, unless the value is vertical, zero-point energy. A member may never have been made. Each ion has the lowest form that any start reached. Other isomers weren't searched for, and may lie lower. The check that follows covers only the members that are marked as within it. On 16 measured thresholds of dissociative ionisation (of halomethanes, three hydrides and three carbonyls), ωB97M-V is off by a mean of 0.25 eV (2.1%), which passes the limit of 3% that was set beforehand, as do its trends."], "members": [{"member": "e⁻ + GaH2(SMe) → GaH(SMe)⁺ + H + 2 e⁻ (X = H)", "ωB97M-V": 10.19, "PBE0-D3(BJ)": 10.1, "r²SCAN-D4": 10.23, "B2GP-PLYP-D3(BJ)": 10.1, "CCSD(T)": 10.27}, {"member": "e⁻ + GaMe2(SMe) → GaMe(SMe)⁺ + CH3 + 2 e⁻ (X = Me)", "ωB97M-V": 9.56, "PBE0-D3(BJ)": 9.47, "r²SCAN-D4": 9.4, "B2GP-PLYP-D3(BJ)": 9.47, "CCSD(T)": 9.64}, {"member": "e⁻ + GaCl2(SMe) → GaCl(SMe)⁺ + Cl + 2 e⁻ (X = Cl)", "ωB97M-V": 11.59, "PBE0-D3(BJ)": 11.56, "r²SCAN-D4": 11.66, "B2GP-PLYP-D3(BJ)": 11.54, "CCSD(T)": 11.64}], "agreement": {"margin": 0.05, "all methods": {"on_each_member's_sign": {"agree": 3, "disagree": 0}, "on_each_pair's_order": {"agree": 3, "disagree": 0}}, "PBE0-D3(BJ) against ωB97M-V": {"on_each_member's_sign": {"agree": 3, "disagree": 0}, "on_each_pair's_order": {"agree": 3, "disagree": 0}, "mean_difference": -0.07, "mean_absolute_difference_as_percent_of_the_mean_size": 0.7, "mean_absolute_difference_in_changes_between_members_as_percent_of_their_mean_size": 3.0}, "r²SCAN-D4 against ωB97M-V": {"on_each_member's_sign": {"agree": 3, "disagree": 0}, "on_each_pair's_order": {"agree": 3, "disagree": 0}, "mean_difference": -0.0167, "mean_absolute_difference_as_percent_of_the_mean_size": 0.9, "mean_absolute_difference_in_changes_between_members_as_percent_of_their_mean_size": 11.3}, "B2GP-PLYP-D3(BJ) against ωB97M-V": {"on_each_member's_sign": {"agree": 3, "disagree": 0}, "on_each_pair's_order": {"agree": 3, "disagree": 0}, "mean_difference": -0.0767, "mean_absolute_difference_as_percent_of_the_mean_size": 0.7, "mean_absolute_difference_in_changes_between_members_as_percent_of_their_mean_size": 2.0}, "CCSD(T) against ωB97M-V": {"on_each_member's_sign": {"agree": 3, "disagree": 0}, "on_each_pair's_order": {"agree": 3, "disagree": 0}, "mean_difference": 0.07, "mean_absolute_difference_as_percent_of_the_mean_size": 0.7, "mean_absolute_difference_in_changes_between_members_as_percent_of_their_mean_size": 1.5}}}, {"quantity": "the threshold at 0 K of dissociative attachment, with the electron on what remains, in eV", "methods_and_checks": ["A threshold is the least energy that an electron has to bring for the parts at rest, with no barrier or resonance calculated, and a negative one means that the step gives out energy. Single points in PySCF, in a triple-zeta basis with diffuse functions (quadruple zeta for CCSD(T)), on ωB97X-D3(BJ) structures, with a shared spin–orbit shift and, unless the value is vertical, zero-point energy. A member may never have been made. Each ion has the lowest form that any start reached. Other isomers weren't searched for, and may lie lower. Thresholds of attachment aren't checked against measurements."], "members": [{"member": "e⁻ + GaH2(SMe) → GaH(SMe)⁻ + H (X = H)", "ωB97M-V": 1.61, "PBE0-D3(BJ)": 1.57, "r²SCAN-D4": 1.63, "B2GP-PLYP-D3(BJ)": 1.63, "CCSD(T)": 1.63}, {"member": "e⁻ + GaMe2(SMe) → GaMe(SMe)⁻ + CH3 (X = Me)", "ωB97M-V": 1.55, "PBE0-D3(BJ)": 1.56, "r²SCAN-D4": 1.42, "B2GP-PLYP-D3(BJ)": 1.55, "CCSD(T)": 1.54}, {"member": "e⁻ + GaCl2(SMe) → GaCl(SMe)⁻ + Cl (X = Cl)", "ωB97M-V": 1.6, "PBE0-D3(BJ)": 1.68, "r²SCAN-D4": 1.73, "B2GP-PLYP-D3(BJ)": 1.67, "CCSD(T)": 1.63}], "agreement": {"margin": 0.05, "all methods": {"on_each_member's_sign": {"agree": 3, "disagree": 0}, "on_each_pair's_order": {"agree": 0, "disagree": 0, "too_close_to_tell": 3}}, "PBE0-D3(BJ) against ωB97M-V": {"on_each_member's_sign": {"agree": 3, "disagree": 0}, "on_each_pair's_order": {"agree": 0, "disagree": 0, "too_close_to_tell": 3}, "mean_difference": 0.0167, "mean_absolute_difference_as_percent_of_the_mean_size": 2.7, "mean_absolute_difference_in_changes_between_members_as_percent_of_their_mean_size": null}, "r²SCAN-D4 against ωB97M-V": {"on_each_member's_sign": {"agree": 3, "disagree": 0}, "on_each_pair's_order": {"agree": 1, "disagree": 0, "too_close_to_tell": 2}, "mean_difference": 0.00667, "mean_absolute_difference_as_percent_of_the_mean_size": 5.9, "mean_absolute_difference_in_changes_between_members_as_percent_of_their_mean_size": null}, "B2GP-PLYP-D3(BJ) against ωB97M-V": {"on_each_member's_sign": {"agree": 3, "disagree": 0}, "on_each_pair's_order": {"agree": 1, "disagree": 0, "too_close_to_tell": 2}, "mean_difference": 0.03, "mean_absolute_difference_as_percent_of_the_mean_size": 1.9, "mean_absolute_difference_in_changes_between_members_as_percent_of_their_mean_size": null}, "CCSD(T) against ωB97M-V": {"on_each_member's_sign": {"agree": 3, "disagree": 0}, "on_each_pair's_order": {"agree": 1, "disagree": 0, "too_close_to_tell": 2}, "mean_difference": 0.0133, "mean_absolute_difference_as_percent_of_the_mean_size": 1.3, "mean_absolute_difference_in_changes_between_members_as_percent_of_their_mean_size": null}}}]}